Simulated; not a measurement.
{"formula": "Sr3Th3PuN8", "space_group": "R-3m", "property": "Bader charges", "method": {"name": "r²SCAN, with Bader's analysis of the density", "program": "our DFT code", "known_error": "In our tests on over 100 crystals, our DFT code's and VASP's mean charges of an element differed by 0.01 e in the median, and by about 0.3 e at most, in perchlorates, where our DFT code's match a calculation with all the electrons."}, "notes": ["Sites are numbered by element in the order of the structure's list, and are given only where an element's atoms differ by 0.05 e or more.", "A range is over the atoms of one site, which the magnetic order or its distortion makes unlike.", "A Bader charge is not an oxidation state: in a salt it's usually smaller, and in an alloy it also counts how the atoms share the space.", "Our own script averages the atoms' charges, and gives any maximum of the density on a bond between two like atoms of a non-metal or metalloid to those atoms.", "The values leave out spin–orbit coupling.", "The remaining notes are on the crystal's structure and ground state.", "A partly filled 5f shell has several states in r²SCAN, and a calculation can end in one that is up to 0.1 eV per atom above the lowest, with another gap and another ranking of the magnetic orders.", "r²SCAN puts the filled 5f levels of plutonium too high and the empty ones too low, so the real gap may be much wider than r²SCAN's.", "r²SCAN can choose the wrong magnetic order, or give one to a crystal that really has none."], "caution": "The crystal's structure or ground state is in some doubt; see the notes after the results.", "structure": {"cell": {"a": 7.303, "c": 18.101}, "sites": [["Sr", "9d", 0.5, 0, 0.5], ["Th", "9e", 0.5, 0, 0], ["Pu", "3a", 0, 0, 0], ["N", "6c", 0, 0, 0.2623], ["N", "18h", 0.1498, 0.8502, 0.0618]], "relaxed_in": "r²SCAN", "starting_structure": "a calculated one from the Alexandria database"}, "values": {"mean_charges_e": {"Sr": 1.48, "Th": 2.37, "Pu": 2.14, "N": -1.71}, "charges_of_unlike_sites_e": {"N1": -1.89, "N2": {"from": -1.7, "to": -1.63}}, "mean_basin_volumes_Å3": {"Sr": 18.4, "Th": 20.1, "Pu": 15.0, "N": 18.4}}, "ground_state": {"method": "r²SCAN", "program": "our DFT code", "energy_above_hull_meV_per_atom": 73, "magnetic_order": "antiferromagnetic"}, "notes_on_the_results": {"notes": ["The remaining notes are on the crystal's structure and ground state.", "The ground state's moments on plutonium are the spins alone, without the orbital moments that spin–orbit coupling brings. The real moments on plutonium, and their order, may be quite different, or they may vanish.", "In its magnetic order, a distortion strains the crystal by up to 0.6% and shifts atoms by up to 0.06 Å, which is averaged out in the structure that is given."]}, "run_times": {"this_property": ["Our DFT code, r²SCAN single point with Bader charges (30 atoms, 100 k-points, spin-polarised): 28 s on 16 vCPUs (AMD EPYC)."]}}